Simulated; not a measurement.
{"formula": "YB6", "space_group": "Pm-3m", "property": "the elastic constants, and the bulk, shear and Young's moduli", "method": {"name": "small strains, starting from the crystal as relaxed in r²SCAN+rVV10", "program": "our DFT code", "run_in": "r²SCAN+rVV10", "as_run": ["Our DFT code strained the relaxed crystal, in r²SCAN+rVV10."], "in_general": "The cell is strained slightly along each independent direction, its atoms are relaxed, and the elastic constants are read from the stresses, in the ground state's own method and magnetic order. The moduli are Hill's means for a dense polycrystal at 0 K. They say how a perfect crystal gives at first, and nothing of when it yields or breaks. Our DFT code, VASP or ABINIT gives the forces and stresses, and our own scripts fit the constants to them. Outside our DFT code they also relax the atoms, and they correct VASP's stress for its cutoff."}, "notes": ["Our DFT code strained the relaxed crystal, in r²SCAN+rVV10."], "caution": "Some of these results are doubtful; see the notes after them.", "values": {"bulk_modulus_in_GPa": 181, "shear_modulus_in_GPa": 87, "Young's_modulus_in_GPa": 224}, "structure": {"cell": {"a": 4.085}, "sites": [["Y", "1a", 0, 0, 0], ["B", "6f", 0.1988, 0.5, 0.5]], "relaxed_in": "r²SCAN+rVV10", "starting_structure": "a calculated one from the Materials Project"}, "notes_on_the_results": {"notes": ["Elastic constants in GPa (atoms relaxed under strains of about 2%): C₁₁ = 486, C₁₂ = 29.0, C₄₄ = 39.2.", "A polycrystal, by Hill's mean: bulk modulus 181 GPa, shear modulus 86.8 GPa, Young's modulus 224 GPa, Poisson's ratio 0.29. The crystal is so anisotropic that the mean is only a rough guide, since Reuss's and Voigt's bounds put the shear modulus between 58.7 and 115 GPa."]}, "run_times": {"this_calculation": ["Our DFT code, r²SCAN+rVV10 relaxation in a fixed cell for the elastic constants, 2 runs (7 atoms, 17×17×17 k-mesh, 5 steps): 18 to 19 s each on 16 vCPUs (AMD EPYC)."]}}